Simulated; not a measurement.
{"formula": "SrAu5Ge2", "space_group": "Immm", "property": "orbital make-up of the electronic states", "method": {"name": "r²SCAN, with Löwdin's projections of the states", "program": "our DFT code", "known_error": "In our tests on 61 crystals, our DFT code and VASP agreed within 0.05 eV on a centre and 1 point on a share nine times in ten, but another choice of orbitals often changes a share by 10 to 60% of itself, and typically moves a centre by 0.1 eV, or by 0.3 for an early metal's d and 0.7 for a metal's p."}, "notes": ["Our DFT code projects the states on free atoms' orbitals, made orthogonal by Löwdin's method, and our own script averages over energy, so counts and shares are approximate.", "A shell's centre is the mean energy of the middle 80% of its filled states, over all its element's atoms, and its marks are the means around their 10% and 90% points. Its count includes its share of the bonds, so a formally empty shell has one too.", "Energies are from the Fermi level, and states are counted down to −12 eV, or −17 for Ge 4s and Ge 4p. A shell may have gaps between its marks, so its centre is a mean and needn't be a level. Weight in a distant band can pull a mark far out, and the centre too.", "Densities of states are of both spins, and are converged to about 5%, except beside narrow peaks and in dips. Those at the Fermi level are averaged over about 0.1 eV, so beside a steep edge they take in its tail.", "The rest of the states lies in shells that aren't named, such as most elements' outer s, or in no orbital, as between the atoms. Most metals' empty p shells aren't projected on, so their neighbours' counts and shares take in part of that weight.", "The empty d shell of Sr is projected on for the shares, and not for the counts.", "The d shell of Sr is wide enough to take in part of the neighbours' states, so its weight at the Fermi level can be too high.", "These states are calculated without spin–orbit coupling, which would split Au 5d."], "values": {"filled_shells": {"Au 5d": {"electrons_per_atom": 9.7, "centre_eV": -4.64, "lower_mark_eV": -6.2, "upper_mark_eV": -3.0}, "Ge 4s": {"electrons_per_atom": 1.6, "centre_eV": -8.89, "lower_mark_eV": -10.8, "upper_mark_eV": -2.2}, "Ge 4p": {"electrons_per_atom": 3.2, "centre_eV": -3.62, "lower_mark_eV": -6.8, "upper_mark_eV": -0.6}}, "states_at_the_fermi_level_per_eV_per_atom": 0.28, "mean_states_per_eV_per_atom_in_ranges_from_the_fermi_level": {"−1.5 to 0 eV": 0.4, "−0.3 to 0 eV": 0.31, "0 to 0.3 eV": 0.29, "0 to 1.5 eV": 0.28}, "shares_at_the_fermi_level_percent": {"Ge 4p": 36, "Au 5d": 19, "Sr 4d": 13, "Ge 4s": 5, "the rest": 27}, "states_at_the_fermi_level_per_eV_per_atom_of_its_element": {"Sr 4d": 0.29, "Au 5d": 0.085, "Ge 4s": 0.062, "Ge 4p": 0.41}}, "structure": {"cell": {"a": 4.449, "b": 7.242, "c": 10.236}, "sites": [["Sr", "2a", 0, 0, 0], ["Au", "2d", 0.5, 0, 0.5], ["Au", "8l", 0, 0.1957, 0.3601], ["Ge", "4j", 0.5, 0, 0.2524]], "relaxed_in": "r²SCAN", "starting_structure": "a calculated one from the Alexandria database"}, "ground_state": {"method": "r²SCAN", "program": "our DFT code", "energy_above_hull_meV_per_atom": 46, "magnetic_order": "none"}, "notes_on_the_results": {"notes": ["Within 1.5 eV of the Fermi level the density of states, per eV and atom and averaged over about 0.1 eV, is highest (0.47) at −0.85 eV. Within 1.5 eV of the Fermi level it is lowest (0.24) at +1.40 eV."]}, "run_times": {"this_property": ["Our DFT code, r²SCAN single point with density of states, 2 runs (8 atoms, 9×9×9 k-mesh, 17×17×17 k-mesh for the density of states): 42 to 50 s each on 16 vCPUs (AMD EPYC).", "Of these, the runs added for the analysis of the shells (methods run: r²SCAN) used 11 vCPU-minutes.", "Of these, the runs added for the analysis of the Fermi level (methods run: r²SCAN) used 13 vCPU-minutes.", "A calculation may also rest on runs that weren't added for it."]}}